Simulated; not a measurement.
{"formula": "TiW", "space_group": "Amm2", "property": "optical response and colour of a metal", "method": {"name": "r²SCAN", "program": "dft", "known_error": "In our tests on 21 metals, its reflectance near 633 nm missed the measured one by 4 percentage points in the median, but by 19 to 28 in copper, TiN and AuAl₂, and in an earlier test by 38 in VN."}, "notes": ["The spectrum is that of independent particles, without local fields or spin–orbit coupling. The free electrons' damping isn't calculated, but taken as 0.1 eV. The transitions between bands are smeared by 0.1 eV, and their lifetimes, which would smooth peaks and dips, are left out.", "A reflectance is a flat surface's at normal incidence, and the colour is that of its mirror reflection in daylight. They and ε are means over polarisations. The film is free-standing and has that mean ε, and the sunlight is AM1.5G. The sphere is far smaller than the wavelength, and a value for a range is a mean over photon energy.", "The lowest plasmon is taken as the first energy at which ε₁ rises through zero with an ε₂ under 2, or under 5 if that zero is sharp. The strongest peak of energy loss can lie far higher. Over 8 eV ε₁ often grazes zero, so the plasmon can be many eV wide, and another zero could have counted. Its energy hasn't been tested against measurement."], "values": {"unscreened_plasma_energy_of_free_electrons_eV": 4.56, "least_unscreened_plasma_energy_over_polarisations_eV": 4.11, "polarisation_of_plasmon_and_onset": "along b", "lowest_plasmon_eV": 10.19, "interband_onset_eV": null, "reflectance_percent": {"450 nm": 49, "550 nm": 50, "633 nm": 55, "650 nm": 56}, "permittivity_at_633_nm": {"ε1": -2.8, "ε2": 18}, "interband_ε2": {"0.5 eV": 130, "0.75 eV": 85, "1 eV": 49, "1.25 eV": 32, "1.5 eV": 23, "2 eV": 18, "3 eV": 17, "5 eV": 19}, "plasmonic_quality_−ε1/ε2_at_633_nm": 0.15, "colour_CIELAB": {"L*": 77, "a*": 3, "b*": 2, "C*": 3}, "sunlight_absorbed_by_an_opaque_piece_percent": 37, "daylight_through_a_10_nm_film_percent": 25, "width_of_hyperbolic_range_eV": 0.0, "absorption_of_a_small_sphere_in_water_um2_per_um3": {"400 to 700 nm": 14, "700 to 1350 nm": 4.5}, "mean_interband_ε2_from_800_to_2500_nm": 59}, "structure": {"cell": {"a": 4.477, "b": 6.385, "c": 8.997}, "sites": [["Ti", "2a", 0, 0, 0], ["Ti", "2b", 0.5, 0, 0.2334], ["Ti", "4d", 0, 0.2336, 0.7402], ["W", "2a", 0, 0, 0.4856], ["W", "2b", 0.5, 0, 0.7443], ["W", "4e", 0.5, 0.2465, 0.4894]], "relaxed_in": "r²SCAN", "starting_structure": "a calculated one from the Open Quantum Materials Database"}, "ground_state": {"method": "r²SCAN", "program": "dft", "energy_above_hull_meV_per_atom": 45, "magnetic_order": "none"}, "notes_on_the_results": {"notes": ["The DFT code found the electrons' ground state again for the spectrum, with its own PAW datasets, at the structure that an earlier build had relaxed. Since the spectrum nears the absorption edge of a shell in those datasets' cores, the DFT code then generated new datasets on the fly, with more valence electrons, and repeated the SCF. The spectrum is from those. The spectrum's ε₁ includes, at each photon energy, the part from the empty bands above those that are summed, and from the atoms' cores where their datasets allow that.", "The free electrons' plasma energy is 4.56 eV (4.1 along a, 5.2 along b and 4.3 along c). The plasmon is given for light polarised along b, where the crystal conducts best. That polarisation's ε₁ first rises through zero at 2.14 eV, but with an ε₂ of 17 that is too damped to count as a plasmon. The lowest zero that is sharp, or has little loss, is the plasmon at 10.19 eV.", "Up to 8 eV, the mean ε₂ of the transitions between bands has a local peak of 22 at 4.2 eV. For light polarised along b, the ε₂ of the transitions between bands is already over 1 at 0.3 eV, the lowest energy that is looked at, so no onset is given. A clear window, in which it stays under 1 just above the plasmon, is looked for only where the plasmon lies under 5 eV.", "The absorption of a small sphere of it in water has no strong, clear peak between 0.5 and 5 eV. The sphere's plasmon needs ε₁ near −3.5 and a small ε₂.", "From 4.19 eV to 4.34 eV, ε₁ is negative for one polarisation and positive for another, and that is the widest of several such stretches. But to count as hyperbolic it has to be larger in size than ε₂ in both, and no such range is 0.05 eV wide. Within that stretch it comes nearest at 4.25 eV, where ε is 1.1 + 22i along a, −1.1 + 21i along b and 0.56 + 23i along c."]}, "run_times": {"this_property": ["r²SCAN single point with independent-particle optics (8 atoms, 480 k-points, 81 empty bands, k·p interpolation between 240 of the k-points): 4.3 min on 16 vCPUs (Intel Xeon)."]}}